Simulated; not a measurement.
{"formula": "LiSiON", "space_group": "Pca2_1", "property": "Bader charges", "method": {"name": "r²SCAN, with Bader's analysis of the density", "program": "our DFT code", "known_error": "In our tests on over 100 crystals, our DFT code's and VASP's mean charges of an element differed by 0.01 e in the median, and by about 0.3 e at most, in perchlorates, where our DFT code's match a calculation with all the electrons."}, "notes": ["A Bader charge is not an oxidation state: in a salt it's usually smaller, and in an alloy it also counts how the atoms share the space.", "Our own script averages the atoms' charges, and gives any maximum of the density on a bond between two like atoms of a non-metal or metalloid to those atoms.", "The remaining notes are on the crystal's structure and ground state.", "The gap in r²SCAN is typically 20 to 30% too narrow, by our tests."], "values": {"mean_charges_e": {"Li": 0.9, "Si": 3.22, "O": -1.69, "N": -2.43}, "mean_basin_volumes_Å3": {"Li": 3.1, "Si": 3.0, "O": 17.3, "N": 15.6}}, "structure": {"cell": {"a": 5.186, "b": 6.348, "c": 4.747}, "sites": [["Li", "4a", 0.0979, 0.1132, 0], ["Si", "4a", 0.0809, 0.6207, 0.0132], ["O", "4a", 0.0397, 0.1555, 0.5942], ["N", "4a", 0.1088, 0.5855, 0.6493]], "relaxed_in": "r²SCAN", "starting_structure": "a calculated one from the Materials Project"}, "ground_state": {"method": "r²SCAN", "program": "our DFT code", "energy_above_hull_meV_per_atom": 0, "magnetic_order": "none"}, "run_times": {"this_property": ["Our DFT code, r²SCAN single point with Bader charges (16 atoms, 240 k-points): 23 s on 4 vCPUs (AMD EPYC)."]}}